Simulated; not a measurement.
{"formula": "W2Ni8Pt", "space_group": "C2/m", "property": "magnetic moments under pressure", "method": {"name": "r²SCAN, from cells of slightly less and more volume with the shape and atoms relaxed, at 0 K", "program": "dft", "known_error": "In our tests of r²SCAN on three strongly magnetic metals, the net moment's fall with pressure was within 12% of the measured one in two of them, but three times too small in YFe₂, and in 29 crystals whose d ln m/d ln V was 1 or more, another meta-GGA found no magnetic order in half, and typically differed by a factor of two in the rest."}, "notes": ["The values leave out spin–orbit coupling."], "caution": "The crystal's structure or ground state is in some doubt; see the notes after the results.", "values": {"log_moment_slope_with_log_volume": 20.7, "hydrostatic_bulk_modulus_GPa": 248}, "structure": {"cell": {"a": 13.091, "b": 3.64, "c": 5.609, "beta": 103.79}, "sites": [["W", "4i", 0.3579, 0, 0.8039], ["Ni", "4i", 0.0905, 0, 0.4603], ["Ni", "4i", 0.1839, 0, 0.9081], ["Ni", "4i", 0.2706, 0, 0.3642], ["Ni", "4i", 0.4515, 0, 0.273], ["Pt", "2a", 0, 0, 0]], "relaxed_in": "r²SCAN", "starting_structure": "a calculated one from the Alexandria database"}, "ground_state": {"method": "r²SCAN", "program": "dft", "energy_above_hull_meV_per_atom": 52, "magnetic_order": "antiferromagnetic", "kind_of_order_is_decided_in_this_method": false}, "notes_on_the_results": {"notes": ["With 2% less and more volume (steps of 0.02 in ln V), and the shape and atoms relaxed, in the same magnetic order, the pressure changes by +5.22 and −4.70 GPa, which is a bulk modulus of 248 GPa. Each 1% of volume changes a by 0.30%, b by 0.31% and c by 0.42%, and the angles too.", "The integral of the spin density's size, which is 0.14 μB per atom, changes by −46.04% when squeezed and by +36.69% when stretched, so d ln m/d ln V is 20.68.", "The remaining notes are on the crystal's structure and ground state.", "The magnetic order is undecided, since the lowest states are too close to rank with confidence. Only some starts reach its moments, and DFT often gives such a metal moments that the real one lacks, so this one's may not be real."]}, "run_times": {"this_property": ["r²SCAN relaxation in a fixed cell, 11 runs (22 atoms, 400 k-points, spin-polarised): from 90 s (3 steps) to 2.9 min (4 steps) on 16 vCPUs (AMD EPYC), summing to 21 min."]}}